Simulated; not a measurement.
{"formula": "Gd3AuO6", "space_group": "P-1", "property": "relaxed structure and formation energy", "method": {"name": "r²SCAN", "program": "dft", "known_error": "On oxides and halides in our tests, it missed measured formation enthalpies by 0.07 eV per atom and volumes by 1% on average. Its competing phases and elements may have used any of our builds. Put on one zero, their energies agreed within 0.13 meV per atom in nine of ten, but about one magnetic run in fifty ended in another state."}, "notes": ["A learned potential took the relaxation's first steps, and DFT finished it. No distortion of lower symmetry was looked for, except any that an order of spins or orbitals brings, so the crystal may be unstable against one.", "The values with spin–orbit coupling rest on a further run, with no atom moved and the spins started along c. All the others leave it out.", "The hull is built from a list of measured and predicted phases of these elements, in the same method. Most of those were relaxed by a learned potential and then loosely by DFT, which in a few left the potential's cell as it was.", "In our tests the cohesive energies of 22 transition metals missed by 0.4 eV per atom on average, and a compound carries its elements' errors in proportion.", "A label such as Gd1 counts that element's sites, in the structure's order.", "The formation energy is relative to ferromagnetic hcp Gd, fcc Au and O₂ molecules.", "Our list of phases has no other structure of this formula, so none was compared.", "Its gap is called direct or indirect in the zone of the magnetic cell, which is twice as large as the crystal's primitive cell and folds its bands.", "The gap in r²SCAN is typically 20 to 30% too narrow, by our tests.", "r²SCAN can choose the wrong magnetic order, or give one to a crystal that really has none."], "structure": {"cell": {"a": 3.665, "b": 5.588, "c": 7.062, "alpha": 90.45, "beta": 102.84, "gamma": 91.15}, "sites": [["Gd", "1a", 0, 0, 0], ["Gd", "2i", 0.3898, 0.4708, 0.7346], ["Au", "1b", 0, 0, 0.5], ["O", "2i", 0.1277, 0.7955, 0.2918], ["O", "2i", 0.1587, 0.3059, 0.3876], ["O", "2i", 0.4811, 0.7438, 0.9759]], "relaxed_in": "r²SCAN", "before_relaxation": {"source": "a measured one from the Crystallography Open Database", "space_group": "P-1", "cell": {"a": 3.672, "b": 5.598, "c": 7.064, "alpha": 90.51, "beta": 102.89, "gamma": 91.07}, "sites": [["Gd", "1a", 0, 0, 0], ["Gd", "2i", 0.3901, 0.4724, 0.7347], ["Au", "1b", 0, 0, 0.5], ["O", "2i", 0.13, 0.797, 0.293], ["O", "2i", 0.162, 0.303, 0.385], ["O", "2i", 0.484, 0.741, 0.9778]]}}, "values": {"formation_energy_eV_per_atom": -2.905, "energy_above_hull_meV_per_atom": 0, "cohesive_energy_eV_per_atom": 6.16, "band_gap_eV": 2.23, "gap_is_direct": false, "least_direct_gap_eV": 2.28, "density_g_per_cm3": 9.01, "volume_Å3_per_atom": 14.1, "magnetic_order": "antiferromagnetic", "kind_of_order_is_decided_in_this_method": true, "net_moment_μB_per_formula_unit": 0.0, "formation_energy_with_spin_orbit_eV_per_atom": -2.914, "band_gap_with_spin_orbit_eV": 2.22, "dimensions_of_bonding": 3, "is_polar": false, "nearest_neighbours_Å": {"Au–O": 2.0, "Gd–O": 2.24}, "neighbours": {"Gd1": "6 O (2 at 2.32 and 4 at 2.33 Å)", "Gd2": "7 O at 2.24 to 2.57 Å", "Au": "4 O (2 at 2.00 and 2 at 2.02 Å) [AuO₄ square, angles 87 to 93°]", "O1": "1 Au at 2.00 Å and 3 Gd (1 at 2.32, 1 at 2.36 and 1 at 2.37 Å)", "O2": "1 Au at 2.02 Å and 3 Gd (1 at 2.37, 1 at 2.39 and 1 at 2.57 Å)", "O3": "4 Gd (1 at 2.24, 2 at 2.33 and 1 at 2.34 Å)"}, "shortest_distances_of_other_pairs_Å": {"Gd–Au": 3.23, "Gd–Gd": 3.6, "Au–Au": 3.67}, "lowest_mixture_of_other_formulas": [{"formula": "Gd4Au2O9", "space_group": "Pbcn", "share_of_atoms": 0.75, "formation_energy_eV_per_atom": -2.614, "structure_is_from": "the Materials Project"}, {"formula": "Gd2O3", "space_group": "Ia-3", "share_of_atoms": 0.25, "formation_energy_eV_per_atom": -3.722, "structure_is_from": "the Materials Project"}], "energy_above_that_mixture_meV_per_atom": -14}, "measured": ["Measured at an unlisted temperature: a = 3.672 Å, b = 5.598 Å, c = 7.064 Å, α = 90.51°, β = 102.89° and γ = 91.07° (Figulla-Kroschel et al., Zeitschrift für anorganische und allgemeine Chemie, 2001; COD 1510162). The relaxed volume is 0.4% smaller. In the measured cell, the relaxed fractional coordinates put every atom within 0.03 Å of its measured place.", "Measured: volume 14.15 Å³/atom (diffraction)."], "notes_on_the_results": {"notes": ["Through its 6 O, Gd1 shares edges with 6 Gd, and corners with 4 Gd (Gd–O–Gd 116 to 119°) and 2 Au. Through its 7 O, Gd2 shares edges with 7 Gd and 1 Au, and corners with 2 Gd and 3 Au. Through its 4 O, Au shares edges with 2 Gd, and corners with 8 Gd.", "The relaxed crystal is itself among the listed phases, one from the Materials Project, and the Materials Project or the COD lists a sample in its space group."]}, "run_times": {"relaxation_and_ground_state": ["r²SCAN single point, 17 runs (spin-polarised): from 12 s (10 atoms, 48 k-points, light settings) to 36 s (20 atoms, 24 k-points, light settings) on 4 vCPUs, summing to 6.6 min.", "r²SCAN single point, 8 runs (spin-polarised): from 7 s (20 atoms, 3×3×3 k-mesh, light settings) to 32 s (10 atoms, 300 k-points) on 16 vCPUs (AMD EPYC), summing to 2.0 min.", "r²SCAN relaxation (10 atoms, 72 k-points, spin-polarised, 6 steps): 9 s on 16 vCPUs (AMD EPYC).", "r²SCAN single point with band energies, 3 runs (20 atoms, spin-polarised): from 7 s (24 k-points, bands at 14 k-points) to 41 s (150 k-points, bands at 101 k-points) on 16 vCPUs (AMD EPYC), summing to 71 s.", "r²SCAN+SOC single point with band energies (20 atoms, 24 k-points, bands at 14 k-points): 2.7 min on 16 vCPUs (AMD EPYC).", "Together these used 2.1 vCPU-hours."]}}